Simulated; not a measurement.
{"formula": "Pb8Ti8O23", "space_group": "Pm", "property": "electric field gradients and quadrupole couplings", "method": {"name": "r²SCAN+U (U = 1.4 eV on Ti)", "program": "dft", "known_error": "In our tests on 74 crystals, none a known magnet or with a U, 83 quadrupole couplings lay typically 10% from the measured ones, but small ones can be far off, and in four salts with nearly degenerate d orbitals Fe's Mössbauer splittings were mostly 1.6 to 3 times too large."}, "notes": ["The gradients are for atoms at rest. Vzz is the tensor's principal value of largest size. A coupling is the size of eQVzz/h, for the isotope's tabulated quadrupole moment Q (Stone, IAEA, INDC(NDS)-0833, 2021). A site's number counts its element's sites in the structure's order.", "Spin–orbit coupling is left out, which can move the gradients at and beside Pb. In our tests it moved some heavy elements' by next to nothing, and Bi's in Bi₂Se₃ by over half.", "The remaining notes are on the crystal's structure and ground state.", "In our tests on oxides, the gap in r²SCAN with a U missed measured ones by 0.5 eV on average, and was about as often too wide as too narrow."], "caution": "Some of these results are doubtful; see the notes after them.", "values": {"sites": {"Pb1": {"Vzz_1e21_V_per_m2": -24.6, "asymmetry": 0.25}, "Pb2": {"Vzz_1e21_V_per_m2": -23.6, "asymmetry": 0.27}, "Pb3": {"Vzz_1e21_V_per_m2": -7.34, "asymmetry": 0.03}, "Pb4": {"Vzz_1e21_V_per_m2": -7.58, "asymmetry": 0.2}, "Pb5": {"Vzz_1e21_V_per_m2": -8.01, "asymmetry": 0.18}, "Pb6": {"Vzz_1e21_V_per_m2": -8.13, "asymmetry": 0.4}, "Pb7": {"Vzz_1e21_V_per_m2": -7.89, "asymmetry": 0.36}, "Pb8": {"Vzz_1e21_V_per_m2": -7.65, "asymmetry": 0.05}, "Ti1": {"Vzz_1e21_V_per_m2": 2.03, "asymmetry": 0.03, "Vzz_axis": "towards a neighbouring O", "isotope": "49Ti", "quadrupole_coupling_size_MHz": 12.2, "highest_NQR_line_MHz": 2.6}, "Ti2": {"Vzz_1e21_V_per_m2": 2.07, "asymmetry": 0.12, "Vzz_axis": "towards a neighbouring O", "isotope": "49Ti", "quadrupole_coupling_size_MHz": 12.4, "highest_NQR_line_MHz": 2.64}, "Ti3": {"Vzz_1e21_V_per_m2": 2.71, "asymmetry": 0.33, "Vzz_axis": "towards a neighbouring O", "isotope": "49Ti", "quadrupole_coupling_size_MHz": 16.2, "highest_NQR_line_MHz": 3.43}, "Ti4": {"Vzz_1e21_V_per_m2": 2.11, "asymmetry": 0.05, "Vzz_axis": "towards a neighbouring O", "isotope": "49Ti", "quadrupole_coupling_size_MHz": 12.6, "highest_NQR_line_MHz": 2.7}, "Ti5": {"Vzz_1e21_V_per_m2": 2.22, "asymmetry": 0.37, "Vzz_axis": "towards a neighbouring O", "isotope": "49Ti", "quadrupole_coupling_size_MHz": 13.2, "highest_NQR_line_MHz": 2.8}, "Ti6": {"Vzz_1e21_V_per_m2": 2.25, "asymmetry": 0.02, "Vzz_axis": "towards a neighbouring O", "isotope": "49Ti", "quadrupole_coupling_size_MHz": 13.4, "highest_NQR_line_MHz": 2.88}, "Ti7": {"Vzz_1e21_V_per_m2": 2.1, "asymmetry": 0.01, "Vzz_axis": "towards a neighbouring O", "isotope": "49Ti", "quadrupole_coupling_size_MHz": 12.5, "highest_NQR_line_MHz": 2.69}, "Ti8": {"Vzz_1e21_V_per_m2": 9.91, "asymmetry": 0.72, "Vzz_axis": "along b", "isotope": "49Ti", "quadrupole_coupling_size_MHz": 59.2, "highest_NQR_line_MHz": 12.0}, "O1": {"Vzz_1e21_V_per_m2": 1.76, "asymmetry": 0.29, "isotope": "17O", "quadrupole_coupling_size_MHz": 1.09, "highest_NQR_line_MHz": 0.321}, "O2": {"Vzz_1e21_V_per_m2": 1.87, "asymmetry": 0.07, "isotope": "17O", "quadrupole_coupling_size_MHz": 1.16, "highest_NQR_line_MHz": 0.346}, "O3": {"Vzz_1e21_V_per_m2": 1.98, "asymmetry": 0.24, "isotope": "17O", "quadrupole_coupling_size_MHz": 1.23, "highest_NQR_line_MHz": 0.364}, "O4": {"Vzz_1e21_V_per_m2": 1.85, "asymmetry": 0.21, "isotope": "17O", "quadrupole_coupling_size_MHz": 1.14, "highest_NQR_line_MHz": 0.34}, "O5": {"Vzz_1e21_V_per_m2": 1.77, "asymmetry": 0.17, "isotope": "17O", "quadrupole_coupling_size_MHz": 1.1, "highest_NQR_line_MHz": 0.328}, "O6": {"Vzz_1e21_V_per_m2": 1.84, "asymmetry": 0.2, "isotope": "17O", "quadrupole_coupling_size_MHz": 1.14, "highest_NQR_line_MHz": 0.339}, "O7": {"Vzz_1e21_V_per_m2": 1.77, "asymmetry": 0.24, "isotope": "17O", "quadrupole_coupling_size_MHz": 1.1, "highest_NQR_line_MHz": 0.325}, "O8": {"Vzz_1e21_V_per_m2": -0.25, "asymmetry": 0.95, "isotope": "17O", "quadrupole_coupling_size_MHz": 0.152, "highest_NQR_line_MHz": 0.041}, "O9": {"Vzz_1e21_V_per_m2": 1.76, "asymmetry": 0.1, "isotope": "17O", "quadrupole_coupling_size_MHz": 1.09, "highest_NQR_line_MHz": 0.326}, "O10": {"Vzz_1e21_V_per_m2": -0.81, "asymmetry": 0.27, "isotope": "17O", "quadrupole_coupling_size_MHz": 0.5, "highest_NQR_line_MHz": 0.148}, "O11": {"Vzz_1e21_V_per_m2": 1.81, "asymmetry": 0.2, "isotope": "17O", "quadrupole_coupling_size_MHz": 1.12, "highest_NQR_line_MHz": 0.333}, "O12": {"Vzz_1e21_V_per_m2": 0.29, "asymmetry": 0.7, "isotope": "17O", "quadrupole_coupling_size_MHz": 0.178, "highest_NQR_line_MHz": 0.05}, "O13": {"Vzz_1e21_V_per_m2": 1.82, "asymmetry": 0.22, "isotope": "17O", "quadrupole_coupling_size_MHz": 1.13, "highest_NQR_line_MHz": 0.335}, "O14": {"Vzz_1e21_V_per_m2": -0.28, "asymmetry": 0.62, "isotope": "17O", "quadrupole_coupling_size_MHz": 0.174, "highest_NQR_line_MHz": 0.049}, "O15": {"Vzz_1e21_V_per_m2": 1.77, "asymmetry": 0.02, "isotope": "17O", "quadrupole_coupling_size_MHz": 1.1, "highest_NQR_line_MHz": 0.328}, "O16": {"Vzz_1e21_V_per_m2": -0.23, "asymmetry": 0.08, "isotope": "17O", "quadrupole_coupling_size_MHz": 0.142, "highest_NQR_line_MHz": 0.042}, "O17": {"Vzz_1e21_V_per_m2": 1.76, "asymmetry": 0.03, "isotope": "17O", "quadrupole_coupling_size_MHz": 1.09, "highest_NQR_line_MHz": 0.326}, "O18": {"Vzz_1e21_V_per_m2": -0.25, "asymmetry": 0.48, "isotope": "17O", "quadrupole_coupling_size_MHz": 0.157, "highest_NQR_line_MHz": 0.045}, "O19": {"Vzz_1e21_V_per_m2": 1.78, "asymmetry": 0.13, "isotope": "17O", "quadrupole_coupling_size_MHz": 1.1, "highest_NQR_line_MHz": 0.33}, "O20": {"Vzz_1e21_V_per_m2": 2.68, "asymmetry": 0.06, "isotope": "17O", "quadrupole_coupling_size_MHz": 1.66, "highest_NQR_line_MHz": 0.497}, "O21": {"Vzz_1e21_V_per_m2": -2.11, "asymmetry": 0.26, "isotope": "17O", "quadrupole_coupling_size_MHz": 1.3, "highest_NQR_line_MHz": 0.386}, "O22": {"Vzz_1e21_V_per_m2": -0.27, "asymmetry": 0.33, "isotope": "17O", "quadrupole_coupling_size_MHz": 0.167, "highest_NQR_line_MHz": 0.049}, "O23": {"Vzz_1e21_V_per_m2": -2.09, "asymmetry": 0.27, "isotope": "17O", "quadrupole_coupling_size_MHz": 1.29, "highest_NQR_line_MHz": 0.383}}}, "structure": {"cell": {"a": 11.626, "b": 3.878, "c": 12.365, "beta": 111}, "sites": [["Pb", "1a", 0, 0, 0], ["Pb", "1a", 0.123, 0, 0.7565], ["Pb", "1a", 0.2516, 0, 0.5049], ["Pb", "1a", 0.3752, 0, 0.2537], ["Pb", "1a", 0.4993, 0, 0.0043], ["Pb", "1a", 0.6279, 0, 0.7559], ["Pb", "1a", 0.7531, 0, 0.5075], ["Pb", "1a", 0.8759, 0, 0.2547], ["Ti", "1b", 0.019, 0.5, 0.5158], ["Ti", "1b", 0.1417, 0.5, 0.2647], ["Ti", "1b", 0.2645, 0.5, 0.014], ["Ti", "1b", 0.3921, 0.5, 0.7655], ["Ti", "1b", 0.5194, 0.5, 0.5172], ["Ti", "1b", 0.6429, 0.5, 0.267], ["Ti", "1b", 0.7674, 0.5, 0.0169], ["Ti", "1b", 0.8984, 0.5, 0.7697], ["O", "1a", 0.0528, 0, 0.5413], ["O", "1a", 0.1782, 0, 0.2899], ["O", "1a", 0.301, 0, 0.0388], ["O", "1a", 0.4276, 0, 0.7902], ["O", "1a", 0.556, 0, 0.5416], ["O", "1a", 0.6787, 0, 0.2892], ["O", "1a", 0.8036, 0, 0.0375], ["O", "1b", -0.0094, 0.5, 0.1646], ["O", "1b", 0.1161, 0.5, 0.4149], ["O", "1b", 0.1114, 0.5, 0.912], ["O", "1b", 0.24, 0.5, 0.1636], ["O", "1b", 0.2412, 0.5, 0.6642], ["O", "1b", 0.364, 0.5, 0.915], ["O", "1b", 0.3683, 0.5, 0.4162], ["O", "1b", 0.4918, 0.5, 0.6657], ["O", "1b", 0.4915, 0.5, 0.1663], ["O", "1b", 0.6178, 0.5, 0.4161], ["O", "1b", 0.616, 0.5, 0.9166], ["O", "1b", 0.7414, 0.5, 0.1647], ["O", "1b", 0.7461, 0.5, 0.6681], ["O", "1b", 0.8651, 0.5, 0.9124], ["O", "1b", 0.868, 0.5, 0.4149], ["O", "1b", 0.9894, 0.5, 0.6656]], "relaxed_in": "r²SCAN+U (U = 1.4 eV on Ti)", "starting_structure": "a calculated one from the Alexandria database"}, "ground_state": {"method": "r²SCAN+U", "program": "dft", "energy_above_hull_meV_per_atom": 69, "magnetic_order": "none"}, "notes_on_the_results": {"notes": ["We haven't compared a gradient at Pb1, Pb2, Pb3, Pb4, Pb5, Pb6, Pb7 and Pb8 with measurement, so the known error doesn't cover it.", "Where the asymmetry is near 1, Vzz's sign and axis say little.", "The remaining notes are on the crystal's structure and ground state.", "The ground state's band edges weren't searched for again with spin–orbit coupling, so its gap with that may be too wide."]}, "run_times": {"this_property": ["r²SCAN+U single point with electric field gradients (39 atoms, 80 k-points): 89 s on 16 vCPUs (Intel Xeon)."]}}